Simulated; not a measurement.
{"property": "adsorption energy", "adsorbate": "C4F8", "adsorbate_name": "octafluorocyclobutane", "adsorbate_formula": "C4F8", "surface": "bare Ru(0001)", "series": ["Adsorption of the fluorocarbons on bare Ru(0001), changing the carbon frame", "Adsorption of C4F8 on the close-packed faces of bare metals, changing the metal", "Adsorption of C4F8 on the metals, nitrides and oxides that meet in selective deposition, changing the surface", "Adsorption of C4F8 on Ru(0001), changing how the surface is ended"], "definition": "The energy of the slab with one adsorbate, less those of the relaxed clean slab and the free adsorbate, so that a negative one means binding. It has no zero-point, thermal or spin–orbit term.", "method": "Plane-wave PAW DFT, with a dipole correction and Gaussian smearing of 0.2 eV, extrapolated to none. r²SCAN+rVV10 relaxed the slabs at a cutoff of 570 eV with a shifted 2×2 mesh, and their energies are single points with a shifted 3×3 mesh. rev-vdW-DF2 and vdW-DF2 each relaxed the lowest structure and its references again, with no search of its own (so a looser form may be lower in it) and with the slab scaled to its own lattice, at 510 eV (570 for vdW-DF2). The free adsorbate is in a box, at Γ with 0.01 eV of smearing, relaxed from a conformer that the learned potential OrbMol chose. The DFT code's cutoffs are the middle of a smooth edge, and its single points have its search for lower electronic states. The slab's runs have no spin.", "slab": "The slab was cut from the bulk crystal, with 4 atomic layers. The lowest 2 are held at the bulk's places. Its cell has 64 Ru, and one adsorbate on one side, which is 0.99 per nm².", "search": "The learned potential PET-MAD with D3 and another learned potential proposed poses from 240 starts and 48 further moves. DFT took a few steps in 10 trials, and went on to relax 4. The search was for the whole molecule, and didn't look for its reactions, whose products may lie much lower. Starts were put in contact, so a barrier may lie between the gas and a structure here.", "known_errors": "Against 16 measured energies of NH₃ and small organic molecules on Cu, Ag, Au and Pt, r²SCAN+rVV10 failed our check. It missed them by 0.22 eV on average (31% of their mean), always binding too strongly, and changes between like cases by 0.22 eV (42%). The other methods' errors in the energies were 11% in rev-vdW-DF2, 34% in vdW-DF2 and 55% in RPBE (4 cases). None of those adsorbates had F. Against the RPA on its own structures, on Cu, Ru, Mo and TiN, r²SCAN+rVV10 bound molecules more strongly by 0.42 eV on average (44%, in 38 cases), and atoms and radicals by 0.45 eV (12%, in 17). rev-vdW-DF2 did so by 21% and 13%. In 70 random cases, two searches that were at least as thorough as this one differed by over 0.05 eV in five (by up to 1.2 eV, or about 50%), and in a sixth only one of them found a minimum with the molecule whole. So a lower structure is missed in a few per cent or more. In 25 cases, 1.3 to 2 times the area moved the energy by 0.02 eV on average (1%), and 0.19 at most. On ten metallic faces two more held layers moved CO's and O's energies by 0.06 eV on average (2%), and by 0.13 at most.", "adsorption_energy_eV": {"r²SCAN+rVV10": -0.44, "rev-vdW-DF2": -0.28, "vdW-DF2": -0.32}, "agreement": "The 3 functionals agree on the sign. They span 0.16 eV, or 36% of r²SCAN+rVV10's value.", "in_r²SCAN+rVV10": {"geometry": {"about": "A bond here is a distance within 0.4 Å of the sum of two covalent radii, or 0.3 Å with H.", "binding": "No atom of it is within bonding distance of the surface, and it has no ordinary hydrogen bond.", "pair_that_comes_nearest_to_a_bond_ang": {"adsorbate F to surface Ru": 3.05}, "height_of_its_lowest_F_over_the_outermost_Ru_ang": 3.02, "largest_move_in_the_slab_but_for_H_ang": {"Ru": 0.0}, "shortest_distance_to_its_periodic_images_ang": 6.8}, "parts_of_the_energy_eV": {"straining_the_slab": 0.0, "straining_the_adsorbate": 0.01, "joining_the_two_in_those_shapes": -0.45}, "rVV10's_term_within_the_whole_eV": -0.38, "bader_charges_e": {"net_on_the_adsorbate's_atoms": -0.1}, "dipole_of_the_free_adsorbate_debye": 0.0, "work_function_clean_and_covered_eV": [5.15, 4.88], "d_band_centre_of_the_clean_site_from_the_fermi_level_eV": {"Ru": -1.59}, "structure": {"about": "In Å, from the slab's nearest atom, with z along the outward normal.", "cell_ang": [[10.788, 0.0, 0.0], [-5.394, 9.343, 0.0], [0.0, 0.0, 27.0]], "adsorbate": ["F -1.34 -2.01 3.30", "C -1.34 -1.12 4.29", "F -1.34 -1.75 5.47", "C -2.45 -0.01 4.21", "F -3.09 -0.01 3.02", "F -3.33 -0.01 5.20", "C -1.34 1.10 4.30", "F -1.33 1.72 5.48", "F -1.33 1.99 3.31", "C -0.23 -0.02 4.20", "F 0.41 -0.01 3.02", "F 0.66 -0.02 5.20"], "nearest_atoms_of_the_slab": ["Ru 0.00 0.00 0.00", "Ru -2.70 0.00 0.00", "Ru -1.35 -2.34 0.00", "Ru -1.35 2.34 0.00", "Ru 2.70 0.00 0.00", "Ru -5.40 0.00 0.00", "Ru 1.35 -2.34 0.00", "Ru -4.05 -2.34 0.00", "Ru 1.35 2.34 0.00", "Ru -4.05 2.34 0.00"]}}, "as_the_other_functionals_relaxed_it": {"rev-vdW-DF2": {"lattice_longer_by_percent": 0.5, "distance_from_its_F_to_Ru_ang": 3.29}, "vdW-DF2": {"lattice_longer_by_percent": 3.6, "distance_from_its_F_to_Ru_ang": 3.34}}, "orbital_levels_from_the_vacuum_eV": {"about": "An empty level within 1.2 eV of the vacuum is left out.", "r²SCAN+rVV10": {"free_adsorbate": {"highest_filled": -8.22, "lowest_empty": -1.9}}}, "runs_below": "They are those on the slab with its adsorbate, and any that ran out of memory. The references' had like inputs, and are left out with their warnings. The first steps were stopped after six on purpose, which the DFT code can call a failure.", "run_times": ["relaxations with a learned potential, and not DFT (76 atoms): 19 s on one shared H100.", "search for poses with the learned potential PET-MAD-S 1.6.0 and D3 (76 atoms): 1,298 s on 16 vCPUs (AMD EPYC).", "r²SCAN+rVV10 first steps from several poses in the DFT code, 3 runs (76 atoms): 653 to 1,144 s each on 8 vCPUs (AMD EPYC, Intel Xeon).", "r²SCAN+rVV10 relaxation, 4 runs (76 atoms): 101 to 957 s each on 8 vCPUs (AMD EPYC).", "run in the DFT code that needed more memory: 543 s on 8 vCPUs (AMD EPYC).", "r²SCAN+rVV10 single point (76 atoms): 621 s on 16 vCPUs (Intel Xeon).", "r²SCAN+rVV10 single point (76 atoms): 1,013 s on 8 vCPUs (Intel Xeon).", "rev-vdW-DF2 relaxation (76 atoms): 230 s on 8 vCPUs (AMD EPYC).", "rev-vdW-DF2 single point (76 atoms): 117 s on 8 vCPUs (AMD EPYC).", "vdW-DF2 relaxation (76 atoms): 583 s on 8 vCPUs (AMD EPYC).", "vdW-DF2 single point (76 atoms): 132 s on 8 vCPUs (AMD EPYC)."]}